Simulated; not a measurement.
{"formula": "SrAgSb", "space_group": "P6_3/mmc", "property": "orbital make-up of the electronic states", "method": {"name": "r²SCAN+rVV10, with Löwdin's projections of the states", "program": "our DFT code", "known_error": "In our tests on 61 crystals, our DFT code and VASP agreed within 0.05 eV on a centre and 1 point on a share nine times in ten, but another choice of orbitals often changes a share by 10 to 60% of itself, and typically moves a centre by 0.1 eV, or by 0.3 for an early metal's d and 0.7 for a metal's p."}, "notes": ["Our DFT code projects the states on free atoms' orbitals, made orthogonal by Löwdin's method, and our own script averages over energy, so counts and shares are approximate.", "A shell's centre is the mean energy of the middle 80% of its filled states, over all its element's atoms, and its marks are the means around their 10% and 90% points. Its count includes its share of the bonds, so a formally empty shell has one too.", "Energies are from the valence-band top, and states are counted down to −12 eV, or −17 for Sb 5s and Sb 5p. A shell may have gaps between its marks, so its centre is a mean and needn't be a level. Weight in a distant band can pull a mark far out, and the centre too.", "The shares of the highest filled and the lowest empty state are means over any states that are degenerate with them. Those within 0.3 eV can differ, since a flatter band nearby can outweigh that state.", "The rest of the states lies in shells that aren't named, such as most elements' outer s, or in no orbital, as between the atoms. Most metals' empty p shells aren't projected on, so their neighbours' counts and shares take in part of that weight.", "The empty d shell of Sr is projected on for the shares, and not for the counts.", "The d shell of Sr is wide enough to take in part of the neighbours' states, so its weight in the filled states can be too high.", "These states are calculated without spin–orbit coupling, which would split Sb 5p, and could mix or swap the make-up of the band edges.", "The remaining notes are on the crystal's structure and ground state.", "With spin–orbit coupling a gap in r²SCAN+rVV10 is usually too narrow, so it needn't be nearer the real one than the gap without."], "caution": "The crystal's structure or ground state is in some doubt; see the notes after the results.", "values": {"filled_shells": {"Ag 4d": {"electrons_per_atom": 9.9, "centre_eV": -5.51, "lower_mark_eV": -6.0, "upper_mark_eV": -4.6}, "Sb 5s": {"electrons_per_atom": 1.7, "centre_eV": -9.89, "lower_mark_eV": -10.3, "upper_mark_eV": -6.5}, "Sb 5p": {"electrons_per_atom": 4.6, "centre_eV": -2.7, "lower_mark_eV": -5.6, "upper_mark_eV": -1.4}}, "shares_within_0.3_eV_of_the_valence_band_top_percent": {"Sb 5p": 74, "Ag 4d": 12, "Sr 4d": 8, "the rest": 6}, "shares_within_0.3_eV_of_the_conduction_band_bottom_percent": {"Sr 4d": 63, "Sb 5p": 9, "Ag 4d": 5, "Sb 5s": 2, "the rest": 21}, "shares_of_the_highest_filled_state_percent": {"Sb 5p": 81, "Ag 4d": 13, "the rest": 6}, "shares_of_the_lowest_empty_state_percent": {"Sr 4d": 62, "Sb 5p": 6, "Ag 4d": 6, "Sb 5s": 3, "the rest": 23}}, "structure": {"cell": {"a": 4.762, "c": 8.556}, "sites": [["Sr", "2a", 0, 0, 0], ["Ag", "2c", "1/3", "2/3", 0.25], ["Sb", "2d", "1/3", "2/3", 0.75]], "relaxed_in": "r²SCAN+rVV10", "starting_structure": "a calculated one from the Open Quantum Materials Database"}, "ground_state": {"method": "r²SCAN+rVV10", "program": "our DFT code", "energy_above_hull_meV_per_atom": 0, "magnetic_order": "none"}, "notes_on_the_results": {"notes": ["The remaining notes are on the crystal's structure and ground state.", "Learned potentials relaxed some other structures of this formula and put them higher, and DFT didn't calculate them, so one may still be lower.", "In r²SCAN+rVV10, a gap as narrow as this crystal's is often half the real one, or less."]}, "run_times": {"this_property": ["Our DFT code, r²SCAN+rVV10 single point with density of states, 2 runs (6 atoms, 196 k-points, 1,372-point k-mesh for the density of states): 9 to 10 s each on 16 vCPUs (AMD EPYC).", "Of these, the runs added for the analysis of the shells (methods run: r²SCAN+rVV10) used 2.7 vCPU-minutes.", "Of these, the runs added for the analysis of the band edges (methods run: r²SCAN+rVV10) used 2.4 vCPU-minutes.", "A calculation may also rest on runs that weren't added for it."]}}